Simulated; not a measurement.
{"series": "Hf0.5Zr0.5O2 with 2n Pr on cation sites and n anion vacancies, in a cell of 32 formula units, stress-free", "what_changes": "the number n", "about": "These values are gathered from the members' own records, and the series may have further members that aren't given here. A pair of members is compared in the methods that have both. The methods disagree on it if two put it in opposite orders, each by more than any stated margin, and it's otherwise too close to tell if one is within that margin. Signs are counted likewise. A percentage is null where the mean size is within the margin. Agreement between methods doesn't show that they're right.", "quantities": [{"quantity": "the monoclinic (P2₁/c) phase's energy over the polar phase's, in meV per formula unit", "methods_and_checks": ["DFT, from structures that the learned potential PET-MAD proposed. Each semilocal functional has its own relaxations, and any other method is a single point on those of r²SCAN+rVV10. The nearest checks against measurements follow, for r²SCAN+rVV10. The tetragonal phase's energy over the monoclinic's at 0 K, against the heats of that change in hot HfO2 and ZrO2: 28% too high on 2 values (mark 30%); the change is 98% off. This missed our marks. Whether the dopants with which one lab found a high remanent polarisation (Y, La, Sr, Ba, Nd, Sm and Er) favour polar over monoclinic HfO2, at 6.25%, more than those with a low one (Al, Ga, In, Mg, Co and Ni): 42 of 42 pairs go the right way. This met our marks. The order within either group wasn't tested. Which way HfO2's phases move with more Y, Sr, Ba, Mg or Ce, against experiment: 5 of 6 go the right way. This met our marks. The wrong one is Mg's."], "members": [{"member": "n = 0 (Hf16Zr16O64)", "r²SCAN+rVV10": -38.9, "r²SCAN": -55.7, "PBEsol": -56.4, "LDA": -44.2, "HSE06": -65.6}, {"member": "n = 1 (Hf15Zr15Pr2O63)", "r²SCAN+rVV10": -14.3, "r²SCAN": -31.6, "PBEsol": -33.1, "LDA": -19.0}, {"member": "n = 2 (Hf14Zr14Pr4O62)", "r²SCAN": -20.6, "PBEsol": -20.6, "LDA": -7.4, "HSE06": -30.2}, {"member": "n = 3 (Hf13Zr13Pr6O61)", "note": "The polar phase isn't kept in PBEsol and LDA. Its own record lists a doubt. The cell that is listed as the polar phase is strongly distorted, and lies 44% of the way to the tetragonal phase. The cell that is listed as the monoclinic phase is strongly distorted, and lies 25% of the way to the tetragonal phase.", "r²SCAN": 25.2, "HSE06": 14.5}]}, {"quantity": "the tetragonal (P4₂/nmc) phase's energy over the polar phase's, in meV per formula unit", "methods_and_checks": ["DFT, from structures that the learned potential PET-MAD proposed. Each semilocal functional has its own relaxations, and any other method is a single point on those of r²SCAN+rVV10. The nearest checks against measurements follow, for r²SCAN+rVV10. The tetragonal phase's energy over the monoclinic's at 0 K, against the heats of that change in hot HfO2 and ZrO2: 28% too high on 2 values (mark 30%); the change is 98% off. This missed our marks. Whether the dopants with which one lab found a high remanent polarisation (Y, La, Sr, Ba, Nd, Sm and Er) favour polar over monoclinic HfO2, at 6.25%, more than those with a low one (Al, Ga, In, Mg, Co and Ni): 42 of 42 pairs go the right way. This met our marks. The order within either group wasn't tested. Which way HfO2's phases move with more Y, Sr, Ba, Mg or Ce, against experiment: 5 of 6 go the right way. This met our marks. The wrong one is Mg's."], "members": [{"member": "n = 0 (Hf16Zr16O64)", "r²SCAN+rVV10": 53.9, "r²SCAN": 56.4, "PBEsol": 50.5, "LDA": 39.2, "HSE06": 54.2}, {"member": "n = 1 (Hf15Zr15Pr2O63)", "note": "Its own record lists a doubt. The cell that is listed as tetragonal is so only on average. It has distorted with the cell's own period, and only 69% of the Hf and Zr that could have eight bonds keep them. An undistorted tetragonal phase would lie higher. In r²SCAN, the tetragonal phase relaxed to a structure nearer to the polar phase.", "r²SCAN+rVV10": 18.9, "PBEsol": 16.8, "LDA": 6.7, "HSE06": 18.1}, {"member": "n = 2 (Hf14Zr14Pr4O62)", "note": "Its own record lists a doubt. Of the Hf and Zr that could have eight bonds in the tetragonal cell, fewer keep them in r²SCAN (48%) than in r²SCAN+rVV10 (76%). So that cell has distorted there, and part of the difference between the functionals is one of structure.", "PBEsol": -20.1, "LDA": -36.8, "HSE06": -14.8}, {"member": "n = 3 (Hf13Zr13Pr6O61)", "note": "The polar phase isn't kept in PBEsol and LDA. In r²SCAN+rVV10 the tetragonal cell is nearer to the cubic phase than to the tetragonal one. Its own record lists a doubt. The cell that is listed as the polar phase is strongly distorted, and lies 44% of the way to the tetragonal phase. The cell that is listed as tetragonal is so only on average. It has distorted with the cell's own period, and only 37% of the Hf and Zr that could have eight bonds keep them. An undistorted tetragonal phase would lie higher.", "r²SCAN": -50.2, "HSE06": -49.0}]}, {"quantity": "the polar phase's gap, in eV", "methods_and_checks": ["DFT, from structures that the learned potential PET-MAD proposed. Each semilocal functional has its own relaxations, and any other method is a single point on those of r²SCAN+rVV10. The gap counts a defect's level. The nearest checks against measurements follow. The HSE06 gap, against a film of Hf0.5Zr0.5O2: 6% too high on 1 value (mark 10%). This met our marks."], "members": [{"member": "n = 0 (Hf16Zr16O64)", "r²SCAN+rVV10": 4.58, "r²SCAN": 4.58, "PBEsol": 4.03, "LDA": 4.05, "HSE06": 5.72}, {"member": "n = 1 (Hf15Zr15Pr2O63)", "r²SCAN+rVV10": 3.86, "r²SCAN": 3.9, "PBEsol": 3.41, "LDA": 3.38, "HSE06": 4.93}, {"member": "n = 2 (Hf14Zr14Pr4O62)", "r²SCAN+rVV10": 4.09, "r²SCAN": 4.13, "PBEsol": 3.67, "LDA": 3.64, "HSE06": 5.21}, {"member": "n = 3 (Hf13Zr13Pr6O61)", "note": "The polar phase isn't kept in PBEsol and LDA. Its own record lists a doubt. The cell that is listed as the polar phase is strongly distorted, and lies 44% of the way to the tetragonal phase.", "r²SCAN+rVV10": 4.04, "r²SCAN": 4.08, "HSE06": 5.17}], "agreement": {"margin": 0.03, "all methods": {"on_each_member's_sign": {"agree": 4, "disagree": 0}, "on_each_pair's_order": {"agree": 6, "disagree": 0}}, "r²SCAN against r²SCAN+rVV10": {"on_each_member's_sign": {"agree": 4, "disagree": 0}, "on_each_pair's_order": {"agree": 6, "disagree": 0}, "mean_difference": 0.03, "mean_absolute_difference_as_percent_of_the_mean_size": 0.7, "mean_absolute_difference_in_changes_between_members_as_percent_of_their_mean_size": 5.4}, "HSE06 against r²SCAN+rVV10": {"on_each_member's_sign": {"agree": 4, "disagree": 0}, "on_each_pair's_order": {"agree": 6, "disagree": 0}, "mean_difference": 1.11, "mean_absolute_difference_as_percent_of_the_mean_size": 26.9, "mean_absolute_difference_in_changes_between_members_as_percent_of_their_mean_size": 10.0}, "PBEsol against r²SCAN+rVV10": {"on_each_member's_sign": {"agree": 3, "disagree": 0}, "on_each_pair's_order": {"agree": 3, "disagree": 0}, "mean_difference": -0.473, "mean_absolute_difference_as_percent_of_the_mean_size": 11.3, "mean_absolute_difference_in_changes_between_members_as_percent_of_their_mean_size": 18.1}, "LDA against r²SCAN+rVV10": {"on_each_member's_sign": {"agree": 3, "disagree": 0}, "on_each_pair's_order": {"agree": 3, "disagree": 0}, "mean_difference": -0.487, "mean_absolute_difference_as_percent_of_the_mean_size": 11.7, "mean_absolute_difference_in_changes_between_members_as_percent_of_their_mean_size": 11.1}}}, {"quantity": "the barrier to uniform reversal by the tetragonal structure, in meV per formula unit", "methods_and_checks": ["DFT, from structures that the learned potential PET-MAD proposed. Each semilocal functional has its own relaxations, and any other method is a single point on those of r²SCAN+rVV10. A barrier is its top over the starting state, so it leaves out the larger climb from any lower structure on the way. Barriers have no measured values. The nearest checks against measurements follow, for r²SCAN+rVV10. The steepest slope of a uniform reversal's energy against its polarisation, on the route where it's least, against the coercive fields along c of (111) HfO2 films with Ce, Y or Zr: 7.7 times as large on 5 values (mark 50%). This missed our marks. Films switch by nuclei and moving walls."], "members": [{"member": "n = 0 (Hf16Zr16O64)", "r²SCAN+rVV10": 62.2, "r²SCAN": 61.1, "PBEsol": 59.2, "LDA": 56.9, "HSE06": 59.4}, {"member": "n = 1 (Hf15Zr15Pr2O63)", "r²SCAN+rVV10": 54.8, "r²SCAN": 51.8, "PBEsol": 47.2, "LDA": 49.3, "HSE06": 49.3}, {"member": "n = 2 (Hf14Zr14Pr4O62)", "note": "No value, as the reversed state relaxed to a structure nearer to the tetragonal phase."}, {"member": "n = 3 (Hf13Zr13Pr6O61)", "note": "No value, as the reversed state relaxed to a structure nearer to the tetragonal phase."}], "agreement": {"margin": 2.0, "all methods": {"on_each_member's_sign": {"agree": 2, "disagree": 0}, "on_each_pair's_order": {"agree": 1, "disagree": 0}}, "r²SCAN against r²SCAN+rVV10": {"on_each_member's_sign": {"agree": 2, "disagree": 0}, "on_each_pair's_order": {"agree": 1, "disagree": 0}, "mean_difference": -2.05, "mean_absolute_difference_as_percent_of_the_mean_size": 3.5, "mean_absolute_difference_in_changes_between_members_as_percent_of_their_mean_size": 25.7}, "PBEsol against r²SCAN+rVV10": {"on_each_member's_sign": {"agree": 2, "disagree": 0}, "on_each_pair's_order": {"agree": 1, "disagree": 0}, "mean_difference": -5.3, "mean_absolute_difference_as_percent_of_the_mean_size": 9.1, "mean_absolute_difference_in_changes_between_members_as_percent_of_their_mean_size": 62.2}, "LDA against r²SCAN+rVV10": {"on_each_member's_sign": {"agree": 2, "disagree": 0}, "on_each_pair's_order": {"agree": 1, "disagree": 0}, "mean_difference": -5.4, "mean_absolute_difference_as_percent_of_the_mean_size": 9.2, "mean_absolute_difference_in_changes_between_members_as_percent_of_their_mean_size": 2.7}, "HSE06 against r²SCAN+rVV10": {"on_each_member's_sign": {"agree": 2, "disagree": 0}, "on_each_pair's_order": {"agree": 1, "disagree": 0}, "mean_difference": -4.15, "mean_absolute_difference_as_percent_of_the_mean_size": 7.1, "mean_absolute_difference_in_changes_between_members_as_percent_of_their_mean_size": 36.5}}}, {"quantity": "the barrier to uniform reversal across the cation planes, in meV per formula unit", "methods_and_checks": ["DFT, from structures that the learned potential PET-MAD proposed. Each semilocal functional has its own relaxations, and any other method is a single point on those of r²SCAN+rVV10. A barrier is its top over the starting state, so it leaves out the larger climb from any lower structure on the way. Barriers have no measured values. The nearest checks against measurements follow, for r²SCAN+rVV10. The steepest slope of a uniform reversal's energy against its polarisation, on the route where it's least, against the coercive fields along c of (111) HfO2 films with Ce, Y or Zr: 7.7 times as large on 5 values (mark 50%). This missed our marks. Films switch by nuclei and moving walls."], "members": [{"member": "n = 0 (Hf16Zr16O64)", "r²SCAN+rVV10": 148.2, "r²SCAN": 161.8, "PBEsol": 152.4, "LDA": 148.3, "HSE06": 181.5}, {"member": "n = 1 (Hf15Zr15Pr2O63)", "r²SCAN+rVV10": 136.6, "r²SCAN": 147.4, "PBEsol": 138.3, "LDA": 135.8, "HSE06": 165.1}, {"member": "n = 2 (Hf14Zr14Pr4O62)", "r²SCAN+rVV10": 158.0, "r²SCAN": 166.4, "PBEsol": 157.0, "LDA": 157.6, "HSE06": 184.2}, {"member": "n = 3 (Hf13Zr13Pr6O61)", "note": "No value, as the reversed state relaxed to a structure nearer to the tetragonal phase."}], "agreement": {"margin": 2.0, "all methods": {"on_each_member's_sign": {"agree": 3, "disagree": 0}, "on_each_pair's_order": {"agree": 3, "disagree": 0}}, "r²SCAN against r²SCAN+rVV10": {"on_each_member's_sign": {"agree": 3, "disagree": 0}, "on_each_pair's_order": {"agree": 3, "disagree": 0}, "mean_difference": 10.9, "mean_absolute_difference_as_percent_of_the_mean_size": 7.4, "mean_absolute_difference_in_changes_between_members_as_percent_of_their_mean_size": 24.3}, "PBEsol against r²SCAN+rVV10": {"on_each_member's_sign": {"agree": 3, "disagree": 0}, "on_each_pair's_order": {"agree": 3, "disagree": 0}, "mean_difference": 1.63, "mean_absolute_difference_as_percent_of_the_mean_size": 1.6, "mean_absolute_difference_in_changes_between_members_as_percent_of_their_mean_size": 24.3}, "LDA against r²SCAN+rVV10": {"on_each_member's_sign": {"agree": 3, "disagree": 0}, "on_each_pair's_order": {"agree": 3, "disagree": 0}, "mean_difference": -0.367, "mean_absolute_difference_as_percent_of_the_mean_size": 0.3, "mean_absolute_difference_in_changes_between_members_as_percent_of_their_mean_size": 4.2}, "HSE06 against r²SCAN+rVV10": {"on_each_member's_sign": {"agree": 3, "disagree": 0}, "on_each_pair's_order": {"agree": 3, "disagree": 0}, "mean_difference": 29.3, "mean_absolute_difference_as_percent_of_the_mean_size": 19.9, "mean_absolute_difference_in_changes_between_members_as_percent_of_their_mean_size": 33.2}}}, {"quantity": "the barrier on the lowest free path found, in meV per formula unit", "methods_and_checks": ["DFT, from structures that the learned potential PET-MAD proposed. Each semilocal functional has its own relaxations, and any other method is a single point on those of r²SCAN+rVV10. A barrier is its top over the starting state, so it leaves out the larger climb from any lower structure on the way. On a free path the rows of atoms needn't reverse in step, so its barrier depends on the cell's size. The main method is r²SCAN+rVV10. The other methods have only the saddle that is highest in the main one. Barriers have no measured values. The nearest checks against measurements follow, for r²SCAN+rVV10. The steepest slope of a uniform reversal's energy against its polarisation, on the route where it's least, against the coercive fields along c of (111) HfO2 films with Ce, Y or Zr: 7.7 times as large on 5 values (mark 50%). This missed our marks. Films switch by nuclei and moving walls."], "members": [{"member": "n = 0 (Hf16Zr16O64)", "r²SCAN+rVV10": 56.8, "r²SCAN": 61.4, "PBEsol": 56.3, "LDA": 55.9}, {"member": "n = 1 (Hf15Zr15Pr2O63)", "r²SCAN": 47.2, "PBEsol": 42.9, "LDA": 41.0}, {"member": "n = 2 (Hf14Zr14Pr4O62)", "note": "Not every route had a reversed state to search towards.", "r²SCAN+rVV10": 61.6, "r²SCAN": 62.2, "PBEsol": 56.9, "LDA": 60.4, "HSE06": 65.9}, {"member": "n = 3 (Hf13Zr13Pr6O61)", "note": "No value, for a reason that its own record gives."}]}, {"quantity": "the polarisation that reverses by the tetragonal structure, in μC/cm²", "methods_and_checks": ["DFT, from structures that the learned potential PET-MAD proposed. Each semilocal functional has its own relaxations, and any other method is a single point on those of r²SCAN+rVV10. The nearest checks against measurements follow, for r²SCAN+rVV10. The polarisation by the tetragonal route, against spontaneous ones inferred from Y-doped HfO2 films: 12% off on 3 values (mark 20%). This met our marks. That polarisation, against √3 times the remanent one of (111) HfO2 films with Ce, Y or Zr: 2.1 times as large on 5 values (mark 20%); the changes are 46% off; 2 of 2 go the right way. This missed our marks. A remanent value counts only the part of a film that is polar and switches."], "members": [{"member": "n = 0 (Hf16Zr16O64)", "r²SCAN+rVV10": 53.8, "r²SCAN": 52.0, "PBEsol": 54.5, "LDA": 56.7}, {"member": "n = 1 (Hf15Zr15Pr2O63)", "r²SCAN+rVV10": 48.0, "r²SCAN": 46.1, "PBEsol": 48.3, "LDA": 50.1}, {"member": "n = 2 (Hf14Zr14Pr4O62)", "note": "No value, as the reversed state relaxed to a structure nearer to the tetragonal phase."}, {"member": "n = 3 (Hf13Zr13Pr6O61)", "note": "No value, as the reversed state relaxed to a structure nearer to the tetragonal phase."}], "agreement": {"margin": 0.3, "all methods": {"on_each_member's_sign": {"agree": 2, "disagree": 0}, "on_each_pair's_order": {"agree": 1, "disagree": 0}}, "r²SCAN against r²SCAN+rVV10": {"on_each_member's_sign": {"agree": 2, "disagree": 0}, "on_each_pair's_order": {"agree": 1, "disagree": 0}, "mean_difference": -1.85, "mean_absolute_difference_as_percent_of_the_mean_size": 3.6, "mean_absolute_difference_in_changes_between_members_as_percent_of_their_mean_size": 1.7}, "PBEsol against r²SCAN+rVV10": {"on_each_member's_sign": {"agree": 2, "disagree": 0}, "on_each_pair's_order": {"agree": 1, "disagree": 0}, "mean_difference": 0.5, "mean_absolute_difference_as_percent_of_the_mean_size": 1.0, "mean_absolute_difference_in_changes_between_members_as_percent_of_their_mean_size": 6.9}, "LDA against r²SCAN+rVV10": {"on_each_member's_sign": {"agree": 2, "disagree": 0}, "on_each_pair's_order": {"agree": 1, "disagree": 0}, "mean_difference": 2.5, "mean_absolute_difference_as_percent_of_the_mean_size": 4.9, "mean_absolute_difference_in_changes_between_members_as_percent_of_their_mean_size": 13.8}}}, {"quantity": "the polarisation that reverses across the cation planes, in μC/cm²", "methods_and_checks": ["DFT, from structures that the learned potential PET-MAD proposed. Each semilocal functional has its own relaxations, and any other method is a single point on those of r²SCAN+rVV10. The nearest checks against measurements follow, for r²SCAN+rVV10. The polarisation by the tetragonal route, against spontaneous ones inferred from Y-doped HfO2 films: 12% off on 3 values (mark 20%). This met our marks. That polarisation, against √3 times the remanent one of (111) HfO2 films with Ce, Y or Zr: 2.1 times as large on 5 values (mark 20%); the changes are 46% off; 2 of 2 go the right way. This missed our marks. A remanent value counts only the part of a film that is polar and switches."], "members": [{"member": "n = 0 (Hf16Zr16O64)", "r²SCAN+rVV10": 67.3, "r²SCAN": 68.5, "PBEsol": 67.0, "LDA": 66.7}, {"member": "n = 1 (Hf15Zr15Pr2O63)", "r²SCAN+rVV10": 65.3, "r²SCAN": 66.8, "PBEsol": 65.7, "LDA": 65.4}, {"member": "n = 2 (Hf14Zr14Pr4O62)", "r²SCAN+rVV10": 68.2, "r²SCAN": 69.0, "PBEsol": 68.7, "LDA": 69.8}, {"member": "n = 3 (Hf13Zr13Pr6O61)", "note": "No value, as the reversed state relaxed to a structure nearer to the tetragonal phase."}], "agreement": {"margin": 0.3, "all methods": {"on_each_member's_sign": {"agree": 3, "disagree": 0}, "on_each_pair's_order": {"agree": 3, "disagree": 0}}, "r²SCAN against r²SCAN+rVV10": {"on_each_member's_sign": {"agree": 3, "disagree": 0}, "on_each_pair's_order": {"agree": 3, "disagree": 0}, "mean_difference": 1.17, "mean_absolute_difference_as_percent_of_the_mean_size": 1.7, "mean_absolute_difference_in_changes_between_members_as_percent_of_their_mean_size": 24.1}, "PBEsol against r²SCAN+rVV10": {"on_each_member's_sign": {"agree": 3, "disagree": 0}, "on_each_pair's_order": {"agree": 3, "disagree": 0}, "mean_difference": 0.2, "mean_absolute_difference_as_percent_of_the_mean_size": 0.6, "mean_absolute_difference_in_changes_between_members_as_percent_of_their_mean_size": 27.6}, "LDA against r²SCAN+rVV10": {"on_each_member's_sign": {"agree": 3, "disagree": 0}, "on_each_pair's_order": {"agree": 3, "disagree": 0}, "mean_difference": 0.367, "mean_absolute_difference_as_percent_of_the_mean_size": 1.1, "mean_absolute_difference_in_changes_between_members_as_percent_of_their_mean_size": 75.9}}}]}